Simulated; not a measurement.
{"material": "amorphous SiO₂/largely crystalline HfO₂ with an oxide layer of 50% Nb and 50% Ti", "family": "dipole layers between amorphous silica and largely crystalline hafnia", "design": {"dopant": "Nb", "codopant": "Ti", "share": 50}, "added_cations_1e14_per_cm2": {"Nb": 3.63, "Ti": 3.63}, "method": "Learned potentials made this structure. NEP89 quenched the two films, and PET-MAD relaxed them, and then, with every mass set to 25 u, melted the middle of the stack at 5000 K, held it at 3200 K for 4.5 ps, cooled it to 1400 K in 9 ps and then to 100 K, and relaxed it. r²SCAN in our DFT code at 500 eV (PAW, Γ point, dipole correction) then relaxed it for up to 12 steps, towards 0.12 eV/Å. Atoms tagged 0 stayed where the potentials put them, and those tagged 2 moved as one body. The undoped stacks' and crystalline oxides' values were calculated beforehand in our DFT code, with the same PAW files. A threshold shift is the vacuum step of a blank, which is the same stack with a layer of HfO₂, less this stack's.", "check_against_measurements": {"summary": "This method missed its check against measured shifts twice. At first, against the stack with no layer, only three of La, Al, Y, Mg and Sc had the right sign, where four were asked. The blank was brought in after that, and Ti, Ta, Sr and three lanthanides were tried, the last with Y standing in for them in the melt. Differences between layers were then 0.32 V off (root mean square), where 0.25 was allowed and predicting no change gives 0.44. Against the blank, ten of the 11 shifts were too negative, and two of the three measured as positive weren't reproduced. The most negative shift was about twice the largest reported for it, and for the four new elements with negative measured shifts, differences were no better than predicting none. So the check supports a large change's direction, and not its size. Most measured doses are unknown, and two values are inferred from abstracts. The other elements, and the gap, thickness and energy, are unchecked.", "properties": {"threshold shift": {"bar": "missed, with differences between layers 0.32 V off, where 0.25 was allowed and predicting no change gives 0.44, and two of three measured positive shifts not reproduced", "least_change_taken_as_resolved": "0.75 V"}}}, "limits": "There is no silicon channel, gate metal or fixed charge, and the layer was put at the interface by hand. The potentials have no explicit long-range electrostatics. PET-MAD's energies favour large dipoles more than r²SCAN's do, so it probably exaggerates differences between layers. The slab's free faces can set its gap. The melt's height is fixed by an assumed volume for each oxide, which the added thickness mostly repeats.", "zero_of_the_shifts": "The blank only adds HfO₂ to HfO₂, which should shift nothing, yet its vacuum step lies 0.26 ± 0.05 V from that of the stack with no layer, for an unknown cause. So the zero of these shifts is unsure by about that much, and those from the blank were mostly more negative than the measured ones. This layer's mean shift is negative from the blank and positive from the stack with no layer, so the calculation doesn't show which way it moves a threshold.", "cells": 127, "threshold_shift_V": {"mean": -0.101, "standard_error": 0.06}, "added_thickness_angstrom": {"mean": 2.901, "standard_error": 0.021}, "slab_gap_r2SCAN_plus_HSE06_opening_eV": {"mean": 4.186, "standard_error": 0.056}, "energy_per_cation_from_crystalline_oxide_eV": {"mean": 0.075, "standard_error": 0.031}, "single_cells_shifts_V": [1.03, -0.44, -0.46, -0.17, -0.86, 0.33, -0.55, 0.4, -0.02, 0.65, -0.04, 0.6, -1.79, -0.7, -2.04, -0.09, -0.19, -0.26, 1.71, -0.57, -0.53, 0.72, -0.13, -0.32, -0.61, 0.02, -0.2, 0.22, -0.19, -0.34, 0.42, -1.44, -0.03, 0.9, 0.6, -1.7, -1.61, -0.13, 1.11, 0.23, -0.23, 1.24, -0.09, 0.22, -0.09, -0.03, -0.0, 0.01, 0.55, -0.2, -0.75, -0.97, 0.43, 0.42, -0.18, 0.26, -0.43, 0.23, 0.26, -0.18, 0.27, -0.07, 0.26, -0.04, -0.2, 0.0, 0.65, -0.76, 0.58, 0.27, 0.17, 0.98, 0.11, 0.08, -0.22, -0.83, -0.02, 0.07, 0.48, -0.24, 0.95, -0.2, -0.74, -0.06, 0.03, 0.52, 0.15, 0.49, -0.57, -0.46, 0.4, 0.02, -1.05, 0.28, -0.08, 0.29, -1.8, -1.2, 1.17, -0.86, -0.19, 0.01, 0.09, 0.69, 0.4, 0.64, -0.32, -0.73, -0.4, -0.63, -1.58, 0.06, -0.63, 0.47, -0.33, 0.11, -0.57, -0.8, 0.25, -0.93, -0.47, 1.42, -0.67, 0.08, -1.61, 0.04, -0.03], "report": "Means over 127 cells, each ± its standard error. Learned potentials melted, quenched and relaxed them, and r²SCAN relaxed their middles further.\nLeft out: 1 because the gap was under 0.2 eV.\nThreshold shift from the blank: −0.10 ± 0.06 V. Single cells scatter by 0.67 V, with quartiles of −0.46, −0.04 and +0.27 V.\nThat is a dipole of −0.04 ± 0.02 D for each added cation, counted positive where the hafnia's side is positive.\nFrom the stack with no layer, the shift would be +0.16 ± 0.07 V. The check against measurements didn't settle which zero is better. The two zeros give opposite signs here.\nFormal ionic charges on the same atoms, with no electronic screening, would give −0.49 ± 0.36 V from the blank.\nIn 4 of the cells, HSE06 at fixed atoms moves the shift by −0.01 ± 0.02 V. That isn't included.\nNo measured shift was compared for Nb.\nMeasured with Ti alone, in other stacks: about +0.25 V for 1 nm of its oxide (Maeng et al., Applied Physics Letters 96, 082905, 2010).\nNb: effective coordination number 4.7, with Nb–O bonds of 1.92 Å. Of its oxygens, 23% also bind Si and 56% Hf. Its depths have a standard deviation of 1.8 Å.\nTi: effective coordination number 4.3, with Ti–O bonds of 1.87 Å. Of its oxygens, 30% also bind Si and 51% Hf. Its depths have a standard deviation of 2.1 Å.\nAgainst the stack with no layer, Si–O–Si bridges change by −1.5 ± 0.2 a cell, and oxygens on just one Si by +3.1 ± 0.4. Against the blank, whose HfO₂ itself opens about two bridges, they change by +0.5 ± 0.2 and −1.0 ± 0.4.\nThickness added to the stack with no layer: +2.90 ± 0.02 Å. The melt was held 2.78 Å taller, by an assumed 38.3 Å³ for each added cation with its oxygen, so this thickness mostly repeats an input.\nGap of the whole slab: 4.19 ± 0.06 eV, against 5.09 in the blank. It is r²SCAN's mean of 3.02 eV, plus the 1.17 eV that HSE06 adds in 4 of the cells.\nIn r²SCAN the highest filled state lies 95% on O, with 39% in the two unmelted outer layers. In r²SCAN the lowest empty state lies 44% on Ti, 28% on Nb, 25% on O, with 0% in the two unmelted outer layers. A state's shares are as our DFT code divides it among the atoms, and another division would give other shares.\nEnergy to take in a cation from Nb₂O₅ (space group 15, relaxed in r²SCAN in VASP) and TiO₂ (space group 136, relaxed in r²SCAN in VASP): +0.07 ± 0.03 eV. It includes what the fast quench leaves in the glass.\nr²SCAN's root mean square force on the melted atoms was 0.17 eV/Å before it relaxed them. The largest force left in a cell has a median of 0.10 eV/Å, and is at most 1.42.", "run_times": ["melt and quench of 2 cells with the learned potential PET-MAD, 64 runs (170 atoms): 3,146 to 6,176 s each on 4 vCPUs (AMD EPYC, Intel Xeon).", "r²SCAN relaxation in our DFT code, 128 runs (170 atoms): 121 to 944 s each on 16 vCPUs (AMD EPYC, Intel Xeon).", "HSE06 single point in our DFT code, 4 runs (170 atoms): 525 to 1,645 s each on 16 vCPUs (AMD EPYC, Intel Xeon)."]}